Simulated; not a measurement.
{"formula": "CaIrBO5", "space_group": "P-1", "property": "magnetic moments under pressure", "method": {"name": "r²SCAN, from cells of slightly less and more volume with the shape and atoms relaxed, at 0 K", "program": "The DFT code (and the DFT code for the ground state's spin–orbit coupling)", "known_error": "In our tests of r²SCAN on three strongly magnetic metals, the net moment's fall with pressure was within 12% of the measured one in two of them, but three times too small in YFe₂, and in 29 crystals whose d ln m/d ln V was 1 or more, another meta-GGA found no magnetic order in half, and typically differed by a factor of two in the rest."}, "notes": ["The values leave out spin–orbit coupling.", "The remaining notes are on the crystal's structure and ground state.", "Without a U, r²SCAN can turn an insulating oxide or halide with moments into a metal.", "The magnetic orders were compared without spin–orbit coupling, which is strong on Ir, and can change which is lowest.", "r²SCAN can give a metal moments that are too large, or that the real one lacks, and can choose the wrong order."], "caution": "The crystal's structure or ground state is in some doubt; see the notes after the results.", "values": {"log_moment_slope_with_log_volume": null, "hydrostatic_bulk_modulus_GPa": 164}, "structure": {"cell": {"a": 5.241, "b": 5.25, "c": 6.937, "alpha": 104.21, "beta": 104.39, "gamma": 106.68}, "sites": [["Ca", "2i", 0.3356, 0.6391, 0.2927], ["Ir", "1a", 0, 0, 0], ["Ir", "1b", 0, 0, 0.5], ["B", "2i", 0.313, 0.6998, 0.7497], ["O", "2i", 0.0706, 0.9002, 0.2463], ["O", "2i", 0.1233, 0.6898, 0.8713], ["O", "2i", 0.2376, 0.415, 0.5771], ["O", "2i", 0.3309, 0.9083, 0.6396], ["O", "2i", 0.3972, 0.252, 0.105]], "relaxed_in": "r²SCAN", "starting_structure": "a calculated one from the Alexandria database"}, "ground_state": {"method": "r²SCAN", "program": "The DFT code, and the DFT code for spin–orbit coupling, in r²SCAN's locally collinear form", "energy_above_hull_meV_per_atom": 79, "magnetic_order": "antiferromagnetic"}, "notes_on_the_results": {"notes": ["With 2% less and more volume (steps of 0.02 in ln V), and the shape and atoms relaxed, in the same magnetic order, the pressure changes by +3.41 and −3.16 GPa, which is a bulk modulus of 164 GPa. Each 1% of volume changes a by 0.25%, b by 0.32% and c by 0.43%, and the angles too.", "The remaining notes are on the crystal's structure and ground state.", "The crystal's relaxation began in space group C2/c with 16 atoms in the primitive cell, and didn't keep that symmetry.", "Against the structure on which the magnetic orders were first compared, the lowest one's relaxation shifts atoms by up to 0.34 Å.", "By the formula's charges, its Ir has four 5d electrons, and in an octahedron spin–orbit coupling usually leaves such an ion with no moment (J = 0). So the real crystal may well have no moments on Ir, and no order of them. In our tests K₂OsBr₆ and Ba₂YIrO₆ kept their moments even with the coupling, though both are really non-magnetic (Warzanowski et al., doi:10.1103/PhysRevB.108.125120, 2023; and Hammerath et al., arXiv:1707.06027, 2017).", "With the coupling, single spins ended up to 43° from their starting order and axis, so its changes include that.", "With spin–orbit coupling, Ir's spin density can point many ways within each atom, and r²SCAN has no unique form for that. The run with it takes the locally collinear form, which follows the spin's direction at each point. The gap and Ir's spin can depend strongly on that choice, and on the code. The projected form, which is the DFT code's default and takes only the spin along one axis, tends to give narrower gaps, and the multicollinear form wider ones. None is known to be the most accurate."]}, "run_times": {"this_property": ["r²SCAN relaxation in a fixed cell, 9 runs (32 atoms, 336 k-points, spin-polarised): from 2.7 min (6 steps) to 5.6 min (3 steps) on 16 vCPUs, summing to 40 min."]}}